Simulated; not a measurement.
{"formula": "Hf3Ni3As4", "space_group": "I-43d", "property": "orbital make-up of the electronic states", "method": {"name": "r²SCAN, with Löwdin's projections of the states", "program": "our DFT code", "known_error": "In our tests on 61 crystals, our DFT code and VASP agreed within 0.05 eV on a centre and 1 point on a share nine times in ten, but another choice of orbitals often changes a share by 10 to 60% of itself, and typically moves a centre by 0.1 eV, or by 0.3 for an early metal's d and 0.7 for a metal's p."}, "notes": ["Our DFT code projects the states on free atoms' orbitals, made orthogonal by Löwdin's method, and our own script averages over energy, so counts and shares are approximate.", "A shell's centre is the mean energy of the middle 80% of its filled states, over all its element's atoms, and its marks are the means around their 10% and 90% points. Its count includes its share of the bonds, so a formally empty shell has one too.", "Energies are from the valence-band top, and states are counted down to −12 eV, or −17 for Hf 5d, As 4s and As 4p. A shell may have gaps between its marks, so its centre is a mean and needn't be a level. Weight in a distant band can pull a mark far out, and the centre too.", "The shares of the highest filled and the lowest empty state are means over any states that are degenerate with them. Those within 0.3 eV can differ, since a flatter band nearby can outweigh that state.", "The rest of the states lies in shells that aren't named, such as most elements' outer s, or in no orbital, as between the atoms. Most metals' empty p shells aren't projected on, so their neighbours' counts and shares take in part of that weight.", "These states are calculated without spin–orbit coupling, which would split Hf 5d."], "structure": {"cell": {"a": 8.585}, "sites": [["Hf", "12a", 0.375, 0, 0.25], ["Ni", "12b", 0.875, 0, 0.25], ["As", "16c", 0.0802, 0.0802, 0.0802]], "relaxed_in": "r²SCAN", "starting_structure": "a calculated one from the Alexandria database"}, "values": {"filled_shells": {"Hf 5d": {"electrons_per_atom": 3.0, "centre_eV": -2.9, "lower_mark_eV": null, "upper_mark_eV": -0.6}, "Ni 3d": {"electrons_per_atom": 8.9, "centre_eV": -2.29, "lower_mark_eV": -3.9, "upper_mark_eV": -0.9}, "As 4s": {"electrons_per_atom": 1.6, "centre_eV": -11.44, "lower_mark_eV": -12.7, "upper_mark_eV": -6.4}, "As 4p": {"electrons_per_atom": 3.8, "centre_eV": -3.68, "lower_mark_eV": -6.2, "upper_mark_eV": -0.7}}, "shares_within_0.3_eV_of_the_valence_band_top_percent": {"As 4p": 40, "Ni 3d": 28, "Hf 5d": 26, "As 4s": 1, "the rest": 5}, "shares_within_0.3_eV_of_the_conduction_band_bottom_percent": {"Hf 5d": 53, "Ni 3d": 26, "As 4p": 11, "As 4s": 2, "the rest": 9}, "shares_of_the_highest_filled_state_percent": {"As 4p": 44, "Ni 3d": 26, "Hf 5d": 24, "As 4s": 1, "the rest": 5}, "shares_of_the_lowest_empty_state_percent": {"Hf 5d": 53, "Ni 3d": 32, "As 4p": 8, "the rest": 7}}, "ground_state": {"method": "r²SCAN", "program": "our DFT code", "energy_above_hull_meV_per_atom": 0, "magnetic_order": "none"}, "notes_on_the_results": {"notes": ["Part of Hf 5d lies far down, among the s bands, which pull its lower mark down to −8.5 eV, so that isn't given as a value.", "The remaining notes are on the crystal's structure and ground state.", "At its size, the gap in r²SCAN is typically 20 to 40% too narrow, by our tests, and can be under half the real one."]}, "run_times": {"this_property": ["Our DFT code, r²SCAN single point with density of states (20 atoms, 4×4×4 k-mesh, 9×9×9 k-mesh for the density of states): 50 s on 16 vCPUs (AMD EPYC)."]}}